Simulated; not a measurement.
{"formula": "GeSi3O8", "space_group": "P3_221", "property": "elastic stiffness", "method": {"name": "r²SCAN, from the stresses under strains of about 1% with the atoms relaxed, at 0 K", "program": "dft", "known_error": "In our tests of r²SCAN on semiconductors and insulators without moments, the bulk modulus was typically 6% from the measured one (167 crystals), and the shear modulus 4%, mostly too high (57)."}, "notes": ["The constants are the independent ones, in Voigt's notation, with x along a and y in the plane of a and b.", "The first three moduli are a polycrystal's, as Hill's means of Reuss's and Voigt's bounds, and they give the sound speeds and the Debye temperature. The hydrostatic bulk modulus is a single crystal's, in the limit of zero pressure. The minimum conductivity is Cahill's estimate of what vibrations alone would carry in the same solid fully disordered, at high temperature, and isn't the crystal's.", "An elastically stable crystal can still have unstable vibrations.", "The remaining notes are on the crystal's structure and ground state.", "The gap in r²SCAN is typically 20 to 30% too narrow, by our tests."], "structure": {"cell": {"a": 9.877, "c": 5.465}, "sites": [["Ge", "3a", 0.2359, 0, "2/3"], ["Si", "3a", 0.7296, 0, "2/3"], ["Si", "6c", 0.232, 0.5026, 0.6811], ["O", "6c", 0.0582, 0.8527, 0.5585], ["O", "6c", 0.0658, 0.3701, 0.5717], ["O", "6c", 0.1408, 0.7072, 0.2306], ["O", "6c", 0.2095, 0.6407, 0.7957]], "relaxed_in": "r²SCAN", "starting_structure": "an ordered model of a disordered alloy, made by putting other elements into a structure from the Materials Project or the Crystallography Open Database and relaxing it with the learned potential PET-OMat"}, "values": {"bulk_modulus_GPa": 41.6, "shear_modulus_GPa": 39.4, "young_modulus_GPa": 89.9, "poisson_ratio": 0.14, "elastically_stable": true, "elastic_constants_GPa": {"C11": 79.4, "C12": 16.2, "C13": 19.4, "C33": 110, "C44": 53.2, "C14": 11.5}, "density_g_per_cm3": 3.07, "hydrostatic_bulk_modulus_GPa": 41.0, "bulk_modulus_bounds_GPa": [41.0, 42.1], "shear_modulus_bounds_GPa": [37.0, 41.9], "universal_anisotropy_index": 0.69, "bulk_over_shear_modulus": 1.05, "young_moduli_along_x_y_z_GPa": [70.3, 70.3, 103], "linear_compressibilities_along_x_y_z_per_TPa": [9.28, 9.28, 5.8], "longitudinal_sound_speed_km_per_s": 5.53, "transverse_sound_speed_km_per_s": 3.58, "mean_sound_speed_km_per_s": 3.93, "debye_temperature_K": 500, "minimum_lattice_thermal_conductivity_W_per_m_K": 1.3}, "ground_state": {"method": "r²SCAN", "program": "dft", "energy_above_hull_meV_per_atom": 22, "magnetic_order": "none"}, "run_times": {"this_property": ["r²SCAN relaxation in a fixed cell for the elastic constants, 5 runs (36 atoms, 45 k-points): from 18 s (3 steps) to 51 s (5 steps) on 16 vCPUs (AMD EPYC), summing to 3.0 min."]}}